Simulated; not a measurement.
{"formula": "SrY4Ag5", "space_group": "P4/mmm", "property": "Bader charges", "method": {"name": "r²SCAN, with Bader's analysis of the density", "program": "our DFT code", "known_error": "In our tests on over 100 crystals, our DFT code's and VASP's mean charges of an element differed by 0.01 e in the median, and by about 0.3 e at most, in perchlorates, where our DFT code's match a calculation with all the electrons."}, "notes": ["Sites are numbered by element in the order of the structure's list, and are given only where an element's atoms differ by 0.05 e or more.", "A Bader charge is not an oxidation state: in a salt it's usually smaller, and in an alloy it also counts how the atoms share the space.", "Our own script averages the atoms' charges, and gives any maximum of the density on a bond between two like atoms of a non-metal or metalloid to those atoms.", "Electrons between the atoms, as in an electride, count as an atom's unless the density has a maximum there."], "values": {"mean_charges_e": {"Sr": 1.26, "Y": 1.6, "Ag": -1.53}, "charges_of_unlike_sites_e": {"Ag1": -1.6, "Ag2": -1.46, "Ag3": -1.56}, "mean_basin_volumes_Å3": {"Sr": 21.1, "Y": 17.3, "Ag": 31.6}}, "structure": {"cell": {"a": 3.666, "c": 18.471}, "sites": [["Sr", "1a", 0, 0, 0], ["Y", "2g", 0, 0, 0.2078], ["Y", "2g", 0, 0, 0.4029], ["Ag", "1d", 0.5, 0.5, 0.5], ["Ag", "2h", 0.5, 0.5, 0.1194], ["Ag", "2h", 0.5, 0.5, 0.305]], "relaxed_in": "r²SCAN", "starting_structure": "a calculated one from the Alexandria database"}, "ground_state": {"method": "r²SCAN", "program": "our DFT code", "energy_above_hull_meV_per_atom": 18, "magnetic_order": "none"}, "run_times": {"this_property": ["Our DFT code, r²SCAN single point with Bader charges (10 atoms, 392 k-points): 40 s on 4 vCPUs (AMD EPYC)."]}}